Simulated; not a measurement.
{"formula": "Cu3Au3Zn2", "space_group": "Immm", "property": "relaxed structure and formation energy", "method": {"name": "r²SCAN", "program": "our DFT code", "known_error": "On alloys and other crystals with few anions or none in our tests, it missed measured formation enthalpies by 0.05 eV per atom and volumes by 1.5% on average. Its competing phases and elements may have used any of our builds. Put on one zero, their energies agreed within 0.13 meV per atom in nine of ten, but about one magnetic run in fifty ended in another state."}, "notes": ["A learned potential took the relaxation's first steps, and DFT finished it. No distortion of lower symmetry was looked for, except any that an order of spins or orbitals brings, so the crystal may be unstable against one.", "The values with spin–orbit coupling rest on a further run, with no atom moved. All the others leave it out. In our tests on six compounds, our DFT code and VASP differed by 0.01 eV per atom on average in the coupling's effect on the formation energy.", "The hull is built from a list of measured and predicted phases of these elements, in the same method. Most of those were relaxed by a learned potential and then loosely by DFT, which in a few left the potential's cell as it was.", "In our tests the cohesive energies of 22 transition metals missed by 0.4 eV per atom on average, and a compound carries its elements' errors in proportion.", "The states at the Fermi level are averaged over about 0.1 eV.", "A label such as Cu1 counts that element's sites, in the structure's order.", "The formation energy is relative to fcc Cu, fcc Au and hcp Zn.", "Our list of phases has no other structure of this formula, so none was compared."], "structure": {"cell": {"a": 3.741, "b": 3.969, "c": 15.426}, "sites": [["Cu", "2a", 0, 0, 0], ["Cu", "4j", 0.5, 0, 0.3739], ["Au", "2c", 0.5, 0.5, 0], ["Au", "4j", 0.5, 0, 0.1311], ["Zn", "4i", 0, 0, 0.2526]], "relaxed_in": "r²SCAN", "before_relaxation": {"source": "a calculated one from the Alexandria database", "space_group": "Immm", "cell": {"a": 3.789, "b": 4.012, "c": 15.704}, "sites": [["Cu", "2a", 0, 0, 0], ["Cu", "4j", 0.5, 0, 0.3745], ["Au", "2c", 0.5, 0.5, 0], ["Au", "4j", 0.5, 0, 0.1311], ["Zn", "4i", 0, 0, 0.2529]]}}, "values": {"formation_energy_eV_per_atom": -0.117, "energy_above_hull_meV_per_atom": 21, "cohesive_energy_eV_per_atom": 3.23, "band_gap_eV": 0.0, "states_at_fermi_level_per_eV_per_atom": 0.23, "unenhanced_sommerfeld_coefficient_mJ_per_K2_per_mol_of_atoms": 0.54, "density_g_per_cm3": 13.23, "volume_Å3_per_atom": 14.31, "magnetic_order": "none", "formation_energy_with_spin_orbit_eV_per_atom": -0.13, "band_gap_with_spin_orbit_eV": 0.0, "states_at_fermi_level_with_spin_orbit_per_eV_per_atom": 0.23, "dimensions_of_bonding": 3, "is_polar": false, "nearest_neighbours_Å": {"Au–Zn": 2.65, "Cu–Zn": 2.65, "Cu–Au": 2.7}, "neighbours": {"Cu1": "8 Au (4 at 2.73 and 4 at 2.75 Å) and 4 Cu at 2.78 Å [cuboctahedron]", "Cu2": "4 Zn (2 at 2.65 and 2 at 2.78 Å), 6 Au (2 at 2.70 and 4 at 2.73 Å) and 2 Cu at 2.78 Å [cuboctahedron]", "Au1": "8 Cu (4 at 2.70 and 4 at 2.73 Å) and 4 Au at 2.83 Å [cuboctahedron]", "Au2": "4 Zn (2 at 2.65 and 2 at 2.68 Å), 6 Cu (4 at 2.73 and 2 at 2.75 Å) and 2 Au at 2.83 Å [cuboctahedron]", "Zn": "4 Cu (2 at 2.65 and 2 at 2.78 Å), 4 Au (2 at 2.65 and 2 at 2.68 Å) and 4 Zn at 2.73 Å [cuboctahedron]"}, "lowest_mixture_of_other_formulas": [{"formula": "Cu2AuZn", "space_group": "P4/mmm", "share_of_atoms": 0.5, "formation_energy_eV_per_atom": -0.124, "structure_is_from": "Alexandria"}, {"formula": "CuAu2Zn", "space_group": "Fm-3m", "share_of_atoms": 0.5, "formation_energy_eV_per_atom": -0.153, "structure_is_from": "the Materials Project"}], "energy_above_that_mixture_meV_per_atom": 21}, "notes_on_the_results": {"notes": ["No lower state came from starting with parallel spins."]}, "run_times": {"relaxation_and_ground_state": ["The learned potential PET-MAD, first guess at the structure, which DFT may not use (8 atoms): 14 s on 4 vCPUs (AMD EPYC).", "Our DFT code, r²SCAN single point, 5 runs (8 atoms): from 11 s (320 k-points, light settings) to 24 s (800 k-points) on 4 vCPUs (AMD EPYC), summing to 81 s.", "Our DFT code, r²SCAN relaxation, 2 runs (8 atoms): 8 s (320 k-points, 5 steps) and 16 s (800 k-points, 6 steps) on 16 vCPUs (AMD EPYC).", "Our DFT code, r²SCAN single point with band energies (8 atoms, 384 k-points, bands at 296 k-points): 11 s on 16 vCPUs (AMD EPYC).", "Our DFT code, r²SCAN single point with density of states (8 atoms, 243 k-points, 1,944-point k-mesh for the density of states): 10 s on 16 vCPUs (AMD EPYC).", "Our DFT code, r²SCAN+SOC single point with density of states (8 atoms, 243 k-points, 1,944-point k-mesh for the density of states): 28 s on 16 vCPUs (AMD EPYC).", "Together these used 26 vCPU-minutes."]}}